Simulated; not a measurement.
{"formula": "K2SbO2(PO4)", "space_group": "Pnma", "property": "band gap under pressure", "method": {"name": "r²SCAN, from cells of slightly less and more volume with the shape and atoms relaxed, at 0 K", "program": "dft", "known_error": "In our tests of r²SCAN on nine mostly stiff crystals without moments, the gap's dE/d ln V was on average 1.0 eV from the measured one and its dE/dP 7 meV per GPa, though a soft crystal's error per GPa can be many times that."}, "notes": ["The slopes leave out spin–orbit coupling, which can change them.", "The remaining notes are on the crystal's structure and ground state.", "The gap in r²SCAN is typically 20 to 30% too narrow, by our tests."], "values": {"gap_slope_with_pressure_meV_per_GPa": 73.6, "gap_slope_with_log_volume_eV": -3.03, "least_direct_gap_slope_with_log_volume_eV": -3.03, "hydrostatic_bulk_modulus_GPa": 41.2}, "structure": {"cell": {"a": 9.422, "b": 5.909, "c": 11.027}, "sites": [["K", "4c", 0.1165, 0.25, 0.3405], ["K", "4c", 0.1724, 0.25, 0.6936], ["Sb", "4a", 0, 0, 0], ["P", "4c", 0.3046, 0.25, 0.0104], ["O", "4c", 0.0009, 0.25, 0.1177], ["O", "4c", 0.3286, 0.25, 0.1454], ["O", "4c", 0.4339, 0.25, 0.9305], ["O", "4c", 0.4659, 0.25, 0.6176], ["O", "8d", 0.2114, 0.0351, 0.9727]], "relaxed_in": "r²SCAN", "starting_structure": "a measured one from the Crystallography Open Database"}, "ground_state": {"method": "r²SCAN", "program": "dft", "energy_above_hull_meV_per_atom": 0, "band_gap_eV": 3.52, "band_gap_with_spin_orbit_eV": 3.52, "magnetic_order": "none"}, "notes_on_the_results": {"notes": ["With 2% less and more volume (steps of 0.02 in ln V), and the shape and atoms relaxed, the pressure changes by +0.88 and −0.76 GPa, which is a bulk modulus of 41.2 GPa. Each 1% of volume changes a by 0.29%, b by 0.13% and c by 0.58%.", "The r²SCAN gap changes by +62 meV when squeezed and by −59 meV when stretched, so dE/d ln V is −3.03 eV and dE/dP is 73.6 meV per GPa.", "The gap stays direct, so the least direct gap has nearly the same slope."]}, "run_times": {"this_property": ["r²SCAN relaxation in a fixed cell, 6 runs (40 atoms, 72 k-points): from 29 s (2 steps) to 97 s (5 steps) on 16 vCPUs (Intel Xeon), summing to 6.3 min.", "r²SCAN single point with band energies, 3 runs (40 atoms, 16 k-points, bands at 68 k-points): 41 to 50 s each on 16 vCPUs (Intel Xeon), summing to 2.3 min.", "Together these used 2.3 vCPU-hours."]}}